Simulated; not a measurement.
{"formula": "YbCd6", "space_group": "I23", "property": "relaxed structure and ground state", "method": {"name": "r²SCAN+D3", "program": "dft", "in_general": "The crystal is relaxed with density functional theory in a plane-wave PAW code, using r²SCAN+D3, with spin. That is r²SCAN, a meta-GGA functional, with the D3(BJ) correction for dispersion forces. DFT starts from a learned potential's guess (PET-MAD or PET-OMat) where that lies near the starting structure, and from the starting structure too where the guess goes far. A few collinear magnetic orders are tried wherever a moment survives, and the relaxation keeps the starting symmetry unless such an order lowers it. All this is at 0 K, for perfectly ordered crystals, without zero-point energy, spin–orbit coupling or a Hubbard U. D3 adds an attraction between pairs of atoms, whose strength goes by their elements and their numbers of neighbours. It is used with Becke–Johnson damping and without its three-body term. D4 has one, but its pair terms differ too, since they depend on charges and have other fitted numbers. In the binding between layers, chains or molecules, that difference outweighed the triples in about half of 38 crystals that we compared. For some elements the pairs' strength can change abruptly with the number of neighbours, which put steps of up to 75 meV per atom in the energies of their measured crystals as we scaled the cells. Such steps turned up with Cr, Mn, Fe, Co, Ni, Ge, Mo, Tc, Ru, Pd, In, Sn, W, Re, Tl and Pb, though seldom with some of them.", "caveats": ["r²SCAN binds trivalent Yb too weakly, by about 0.6 eV for each Yb atom beyond its usual error, and divalent YbCl₂ by 0.4, in our tests against measurement. It also puts Yb's filled 4f levels too high, which narrows the gap of a compound of divalent Yb or closes it.", "In the real crystal, the Cd₄ tetrahedron at the centre of each cluster takes several orientations at random. Here they all have the same idealised one, with corners on the threefold axes."]}, "notes": ["r²SCAN binds trivalent Yb too weakly, by about 0.6 eV for each Yb atom beyond its usual error, and divalent YbCl₂ by 0.4, in our tests against measurement. It also puts Yb's filled 4f levels too high, which narrows the gap of a compound of divalent Yb or closes it."], "structure": {"cell": {"a": 15.462}, "sites": [["Yb", "24f", -0.0018, 0.1879, 0.3003], ["Cd", "24f", -0.0003, 0.239, 0.0928], ["Cd", "8c", 0.4342, 0.4342, 0.4342], ["Cd", "24f", 0.2001, 0.1171, 0.3396], ["Cd", "8c", 0.1574, 0.1574, 0.1574], ["Cd", "24f", -0.0013, 0.4042, 0.3439], ["Cd", "12d", 0.4067, 0, 0], ["Cd", "8c", 0.8288, 0.8288, 0.8288], ["Cd", "24f", 0.7994, 0.8838, 0.655], ["Cd", "12e", 0.1875, 0, 0.5]], "relaxed_in": "r²SCAN+D3", "starting_structure": "one of 1971 from the Crystallography Open Database, in which we moved one misplaced Cd site", "before_relaxation": {"space_group": "I23", "cell": {"a": 15.638}, "sites": [["Yb", "24f", 0, 0.1879, 0.3014], ["Cd", "24f", 0, 0.2305, 0.0914], ["Cd", "8c", 0.43, 0.43, 0.43], ["Cd", "24f", 0.201, 0.114, 0.3434], ["Cd", "8c", 0.1645, 0.1645, 0.1645], ["Cd", "24f", 0, 0.4055, 0.3488], ["Cd", "12d", 0.4065, 0, 0], ["Cd", "8c", 0.8355, 0.8355, 0.8355], ["Cd", "24f", 0.799, 0.886, 0.6566], ["Cd", "12e", 0.1956, 0, 0.5]]}}, "values": {"volume_Å3_per_atom": 22.0, "density_g_per_cm3": 9.14, "formation_energy_eV_per_atom": -0.237, "band_gap_eV": 0.0, "magnetic_order": "none"}, "notes_on_the_results": {"notes": ["Relaxed YbCd₆: space group I23, 84 atoms in the primitive cell, 22.00 Å³ per atom, 9.14 g/cm³", "Neighbours: Yb has 16 Cd at 3.24 to 3.64 Å. Cd1, Cd7 and Cd8 have 7 Cd at 2.82 to 3.09 Å and 3 Yb at 3.24 to 3.39 Å. Cd2 has 7 Cd (1 at 2.82, 3 at 2.88 and 3 at 2.89 Å). Cd3 has 7 Cd at 2.91 to 3.08 Å and 3 Yb (1 at 3.26 and 2 at 3.36 Å). Cd4 has 6 Cd (3 at 2.92 and 3 at 2.96 Å) and 3 Yb at 3.34 Å. Cd5 has 9 Cd at 2.80 to 3.19 Å and 3 Yb (1 at 3.41, 1 at 3.45 and 1 at 3.47 Å) [icosahedron]. Cd6 has 9 Cd at 2.89 to 3.24 Å and 2 Yb at 3.34 Å. Cd9 has 10 Cd at 2.80 to 3.24 Å and 2 Yb at 3.64 Å [icosahedron].", "DFT ends in this structure both from the starting structure and from a learned potential's guess.", "Formation energy: −0.237 eV per atom, from fcc Yb (space group Fm-3m) and hcp Cd (space group P6_3/mmc).", "Magnetism: no moments. No lower state came from starting with parallel spins.", "Band gap (r²SCAN+D3): none, so it is a metal. The density of states at the Fermi level, averaged over about 0.1 eV, is 0.50 per eV per atom."]}, "run_times": {"this_calculation": ["The learned potential PET-MAD, first guess at the structure, which DFT may not use (84 atoms): 17 s on 4 vCPUs (AMD EPYC).", "r²SCAN+D3 single point, 5 runs (84 atoms): from 6.3 min (3×3×3 k-mesh, light settings) to 17 min (2×2×2 k-mesh, spin-polarised) on 16 vCPUs, summing to 68 min.", "r²SCAN+D3 relaxation, 2 runs (84 atoms): 8.4 min (2×2×2 k-mesh, 5 steps) and 50 min (3×3×3 k-mesh, 6 steps) on 16 vCPUs.", "r²SCAN+D3 single point with band energies (84 atoms, 3×3×3 k-mesh, bands at 25 k-points): 21 min on 16 vCPUs (AMD EPYC).", "s-dftd3, D3 dispersion energies at several volumes (84 atoms): 1 s on 4 vCPUs (AMD EPYC).", "Together these used 39 vCPU-hours."]}}